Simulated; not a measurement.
{"formula": "PbZrO3", "space_group": "Pbam", "property": "phonon spectrum", "method": {"name": "harmonic phonons by finite displacements in r²SCAN", "program": "The DFT code for the forces and phonopy 4.13 for the interpolation, with our own scripts for the force constants and sums", "known_error": "In our tests of r²SCAN on insulators without moments, the highest optical frequency at Γ, without any longitudinal shift, was typically 1.3% from the measured one (91 crystals) and the entropy at 298 K 1.2% (62), with nine in ten within about 6 and 4%, but one soft polar mode was 30% too low."}, "notes": ["The force constants are from frozen waves at 8 distinct wavevectors, on a superlattice that is at least 11 Å across.", "The LO–TO splitting is from Born charges and ε∞ found by perturbation theory with r²SCAN.", "The sums over the modes are given whether or not the crystal survives to each temperature, and leave out anharmonicity and thermal expansion.", "An instability between the calculated wavevectors could be missed, as could a weak one to a uniform strain.", "The Debye temperature is that of a Debye spectrum with the same mean frequency, and can lie far from the usual one, which rests on the sound waves.", "The dispersion's lines are in the reciprocal axes of the conventional cell, and run from Γ up to the wave that doubles the primitive cell. A point with * is interpolated, which is least sure for the lowest branches, and can make a real mode imaginary. At ζ = 0 the longitudinal modes have their shift for that direction. Only the lowest and the highest modes are listed, and … stands for the rest.", "Wavevectors q are in the reciprocal axes of the conventional cell.", "The vibrations are calculated without spin–orbit coupling, which can shift them with such heavy atoms.", "The remaining notes are on the crystal's structure and ground state.", "The gap in r²SCAN is typically 20 to 30% too narrow, by our tests.", "With spin–orbit coupling a gap in r²SCAN is usually too narrow, so it needn't be nearer the real one than the gap without."], "caution": "Some of these results are doubtful; see the notes after them.", "values": {"has_imaginary_modes": null, "highest_frequency_cm-1": 777, "optical_frequencies_at_gamma_cm-1": [28, 33, 44, 47, 47, 48, 49, 51, 53, 58, 59, 61, 63, 63, 64, 66, 66, 71, 76, 78, 80, 87, 91, 95, 104, 108, 110, 113, 118, 120, 131, 137, 145, 150, 153, 159, 167, 169, 175, 178, 183, 188, 189, 193, 197, 199, 208, 210, 216, 216, 225, 226, 229, 230, 231, 232, 238, 238, 239, 250, 253, 254, 256, 256, 258, 268, 273, 276, 278, 280, 284, 284, 290, 294, 295, 297, 297, 300, 306, 318, 319, 322, 324, 333, 337, 351, 353, 388, 414, 416, 422, 424, 438, 449, 457, 474, 475, 476, 478, 484, 493, 502, 514, 514, 522, 523, 527, 540, 544, 549, 681, 695, 726, 732, 751, 751, 777], "frequencies_at_zone_boundary_cm-1": {"q = (0, 0, 1/2)": [4, 38, 40, 41, 44, 47, 50, 51, 51, 52, 56, 56, 57, 59, 61, 62, 63, 67, 67, 67, 72, 77, 79, 80, 83, 84, 88, 104, 118, 121, 124, 127, 136, 144, 160, 166, 168, 169, 171, 176, 177, 178, 193, 197, 197, 198, 203, 205, 206, 206, 208, 211, 219, 221, 226, 229, 232, 232, 234, 237, 238, 239, 239, 244, 250, 251, 252, 253, 258, 268, 269, 274, 275, 276, 279, 280, 291, 292, 294, 303, 305, 308, 313, 325, 325, 333, 335, 344, 378, 390, 392, 413, 416, 419, 419, 420, 459, 468, 468, 473, 495, 497, 506, 514, 515, 518, 519, 521, 527, 530, 536, 549, 654, 675, 713, 720, 735, 745, 763, 768], "q = (1/2, 0, 0)": [31, 31, 39, 39, 43, 43, 47, 47, 55, 55, 55, 55, 62, 62, 62, 62, 64, 64, 73, 73, 74, 74, 95, 95, 101, 101, 111, 111, 121, 121, 126, 126, 133, 133, 141, 141, 152, 152, 168, 168, 181, 181, 184, 184, 190, 190, 199, 199, 210, 210, 218, 218, 222, 222, 229, 229, 231, 231, 237, 237, 238, 238, 245, 245, 253, 253, 264, 264, 279, 279, 285, 285, 288, 288, 292, 292, 304, 304, 305, 305, 307, 307, 309, 309, 314, 314, 335, 335, 402, 402, 419, 419, 430, 430, 442, 442, 442, 442, 474, 474, 477, 477, 486, 486, 510, 510, 514, 514, 532, 532, 546, 546, 660, 660, 731, 731, 731, 731, 756, 756], "q = (0, 1/2, 0)": [32, 32, 37, 37, 43, 43, 45, 45, 52, 52, 58, 58, 61, 61, 62, 62, 66, 66, 72, 72, 74, 74, 80, 80, 85, 85, 98, 98, 124, 124, 130, 130, 133, 133, 136, 136, 146, 146, 156, 156, 164, 164, 180, 180, 190, 190, 194, 194, 206, 206, 220, 220, 221, 221, 228, 228, 234, 234, 240, 240, 241, 241, 248, 248, 263, 263, 266, 266, 273, 273, 281, 281, 281, 281, 291, 291, 296, 296, 302, 302, 311, 311, 321, 321, 328, 328, 330, 330, 389, 389, 394, 394, 412, 412, 436, 436, 455, 455, 472, 472, 484, 484, 498, 498, 506, 506, 520, 520, 532, 532, 546, 546, 678, 678, 700, 700, 742, 742, 770, 770], "q = (0, 1/2, 1/2)": [33, 33, 37, 37, 47, 47, 49, 49, 54, 54, 56, 56, 61, 61, 62, 62, 68, 68, 70, 70, 74, 74, 76, 76, 92, 92, 99, 99, 125, 125, 135, 135, 141, 141, 148, 148, 152, 152, 175, 175, 181, 181, 185, 185, 197, 197, 206, 206, 210, 210, 215, 215, 222, 222, 224, 224, 228, 228, 232, 232, 242, 242, 245, 245, 254, 254, 257, 257, 262, 262, 273, 273, 281, 281, 282, 282, 282, 282, 297, 297, 316, 316, 319, 319, 323, 323, 332, 332, 390, 390, 397, 397, 416, 416, 421, 421, 467, 467, 474, 474, 494, 494, 512, 512, 516, 516, 520, 520, 527, 527, 544, 544, 680, 680, 695, 695, 754, 754, 760, 760], "q = (1/2, 1/2, 0)": [36, 36, 41, 41, 46, 46, 47, 47, 52, 52, 58, 58, 58, 58, 63, 63, 64, 64, 72, 72, 82, 82, 86, 86, 111, 111, 117, 117, 120, 120, 133, 133, 143, 143, 144, 144, 156, 156, 165, 165, 170, 170, 171, 171, 191, 191, 192, 192, 202, 202, 211, 211, 219, 219, 221, 221, 229, 229, 241, 241, 251, 251, 251, 251, 253, 253, 261, 261, 284, 284, 284, 284, 288, 288, 291, 291, 303, 303, 305, 305, 307, 307, 309, 309, 312, 312, 333, 333, 411, 411, 412, 412, 428, 428, 445, 445, 448, 448, 477, 477, 480, 480, 491, 491, 502, 502, 517, 517, 520, 520, 546, 546, 659, 659, 731, 731, 732, 732, 756, 756], "q = (1/2, 1/2, 1/2)": [37, 37, 42, 42, 43, 43, 44, 44, 53, 53, 57, 57, 59, 59, 64, 64, 67, 67, 68, 68, 71, 71, 77, 77, 128, 128, 136, 136, 136, 136, 143, 143, 148, 148, 160, 160, 162, 162, 162, 162, 179, 179, 180, 180, 181, 181, 196, 196, 202, 202, 214, 214, 215, 215, 220, 220, 242, 242, 242, 242, 244, 244, 244, 244, 264, 264, 266, 266, 268, 268, 272, 272, 289, 289, 292, 292, 292, 292, 303, 303, 308, 308, 313, 313, 319, 319, 320, 320, 410, 410, 416, 416, 418, 418, 418, 418, 461, 461, 469, 469, 495, 495, 509, 509, 512, 512, 523, 523, 523, 523, 536, 536, 696, 696, 707, 707, 743, 743, 747, 747], "q = (1/2, 0, 1/2)": [37, 37, 41, 41, 43, 43, 49, 49, 55, 55, 56, 56, 59, 59, 63, 63, 67, 67, 67, 67, 74, 74, 78, 78, 118, 118, 124, 124, 133, 133, 136, 136, 146, 146, 147, 147, 163, 163, 164, 164, 174, 174, 189, 189, 196, 196, 203, 203, 212, 212, 221, 221, 224, 224, 230, 230, 234, 234, 237, 237, 246, 246, 246, 246, 250, 250, 261, 261, 271, 271, 273, 273, 286, 286, 290, 290, 296, 296, 304, 304, 306, 306, 311, 311, 322, 322, 323, 323, 406, 406, 410, 410, 416, 416, 423, 423, 455, 455, 463, 463, 502, 502, 511, 511, 511, 511, 525, 525, 525, 525, 536, 536, 696, 696, 707, 707, 742, 742, 747, 747]}, "dispersion_cm-1": {"(ζ, 0, 0)": {"ζ = 0": [0, 0, 0, 28, 33, 44, 47, 47, 48, 49, 51, 53, 58, 59, 61, 63, 64, "…", 732, 744, 751, 751, 777], "ζ = 1/4*": [28, 30, 31, 40, 41, 45, 45, 48, 51, 52, 54, 58, 60, 61, 62, "…", 733, 734, 748, 751, 774], "ζ = 1/2": [31, 31, 39, 39, 43, 43, 47, 47, 55, 55, 55, 55, 62, 62, 62, 62, 64, 64, 73, 73, 74, 74, 95, 95, 101, 101, 111, 111, 121, 121, "…", 546, 546, 660, 660, 731, 731, 731, 731, 756, 756]}, "(0, ζ, 0)": {"ζ = 0": [0, 0, 0, 28, 33, 47, 47, 48, 49, 49, 51, 58, 59, 60, 61, 63, 64, 66, "…", 726, 732, 751, 753, 777], "ζ = 1/4*": [20, 20, 31, 37, 38, 44, 46, 46, 49, 50, 55, 55, 58, 60, 61, "…", 719, 732, 750, 760, 775], "ζ = 1/2": [32, 32, 37, 37, 43, 43, 45, 45, 52, 52, 58, 58, 61, 61, 62, 62, 66, 66, 72, 72, 74, 74, 80, 80, 85, 85, 98, 98, 124, 124, "…", 546, 546, 678, 678, 700, 700, 742, 742, 770, 770]}, "(0, 0, ζ)": {"ζ = 0": [0, 0, 0, 28, 33, 44, 47, 47, 48, 49, 51, 53, 58, 59, 61, 63, 63, 64, "…", 726, 732, 751, 751, 777], "ζ = 1/4*": [16, 26, 28, 36, 44, 47, 48, 49, 51, 51, 52, 55, 57, 59, 60, "…", 729, 729, 749, 755, 775], "ζ = 1/2": [4, 38, 40, 41, 44, 47, 50, 51, 51, 52, 56, 56, 57, 59, 61, 62, "…", 720, 735, 745, 763, 768]}}, "density_of_states": {"bin_width_cm-1": 40, "percent_of_modes": [3, 16, 4, 8, 9, 10, 10, 10, 3, 1, 5, 4, 6, 4, 0, 0, 1, 2, 3, 1]}, "mean_frequency_cm-1": 273, "mean_frequency_by_element_cm-1": {"Pb": 71, "Zr": 220, "O": 359}, "debye_temperature_of_the_mean_frequency_K": 525, "widest_gap_cm-1": 69, "branch_groups": [{"branches": 112, "range_cm-1": [0, 549], "kinetic_energy_percent": {"O": 57, "Pb": 21, "Zr": 21}}, {"branches": 8, "range_cm-1": [618, 777], "kinetic_energy_percent": {"O": 97}}], "zero_point_energy_meV_per_atom": 50.9, "vibrational_free_energy_meV_per_atom": {"50 K": 50, "100 K": 47, "200 K": 32, "298 K": 8, "600 K": -105, "1000 K": -311}, "vibrational_entropy_J_per_K_mol_atoms": {"50 K": 3.7, "100 K": 9.4, "200 K": 19.6, "298 K": 27.3, "600 K": 43.1, "1000 K": 55.5}, "isochoric_heat_capacity_J_per_K_mol_atoms": {"50 K": 5.6, "100 K": 11.2, "200 K": 17.9, "298 K": 20.9, "600 K": 23.7, "1000 K": 24.5}, "isochoric_specific_heat_at_298_K_J_per_g_K": 0.302, "mean_on_site_force_constant_N_per_m": {"Pb": 95, "Zr": 315, "O": 151}, "rms_displacement_along_one_axis_at_298_K_Å": null, "rms_displacement_along_one_axis_at_0_K_Å": null, "rms_displacement_by_axis_at_298_K_Å": null}, "structure": {"cell": {"a": 5.915, "b": 11.827, "c": 8.219}, "sites": [["Pb", "4g", 0.2032, 0.1298, 0], ["Pb", "4h", 0.1942, 0.1237, 0.5], ["Zr", "8i", 0.2398, 0.376, 0.2504], ["O", "4e", 0, 0, 0.2966], ["O", "4f", 0, 0.5, 0.2691], ["O", "4g", 0.1987, 0.9036, 0], ["O", "4h", 0.2235, 0.8446, 0.5], ["O", "8i", 0.0326, 0.2383, 0.2201]], "relaxed_in": "r²SCAN", "starting_structure": "a measured one from the Crystallography Open Database"}, "ground_state": {"method": "r²SCAN", "program": "dft", "energy_above_hull_meV_per_atom": 34, "magnetic_order": "none"}, "notes_on_the_results": {"notes": ["The mode of 4 cm⁻¹ at q = (0, 0, 1/2) is within the calculation's noise of zero, and so might be imaginary.", "The optical frequencies at Γ are without the shift of the longitudinal modes, which takes none above the highest.", "The zone's boundary is listed only where a wave doubles the cell. The softest mode there has 74% of its kinetic energy on Pb and 24% on O. O moves furthest.", "A mode at Γ or on the zone's boundary is too soft, beside the calculation's noise, to be sure of its frequency or that it's real, so the displacements are unsettled and may be far off, and the sums at 50 to 200 K are less sure than the rest.", "The remaining notes are on the crystal's structure and ground state.", "The ground state's band edges weren't searched for again with spin–orbit coupling, so its gap with that may be too wide."]}, "run_times": {"this_property": ["r²SCAN single point (40 atoms, 32 k-points): 93 s on 4 vCPUs (AMD EPYC).", "r²SCAN single point, 149 runs: from 17 s (40 atoms, 32 k-points) to 2.8 min (80 atoms, 16 k-points) on 16 vCPUs, summing to 2.7 h.", "r²SCAN DFPT permittivity and Born charges with their ground state (40 atoms, 16 k-points, 256-point k-mesh for the field's response in a reduced basis): 12 min on 16 vCPUs (AMD EPYC).", "phonopy, phonon spectrum and thermal properties from given force constants (40 atoms): 8 s on 4 vCPUs (AMD EPYC).", "phonopy, phonon density of states from given force constants (40 atoms): 3 s on 4 vCPUs (AMD EPYC).", "phonopy, phonon dispersion from given force constants (40 atoms): 4 s on 4 vCPUs (AMD EPYC).", "Together these used 47 vCPU-hours."]}}